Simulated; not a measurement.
{"formula": "La5C2I9", "space_group": "P-1", "property": "refractive index and optical absorption", "method": {"name": "r²SCAN+rVV10 by independent particles, moved to HSE06's gap, without excitons, local fields, phonons or spin–orbit coupling", "program": "dft", "known_error": "In our tests on 54 crystals with direct gaps over 1.2 eV, it missed the refractive index measured below the gap by 3% on average, while Abbe numbers were about a quarter too high, and absorption near the edge was often only half the measured."}, "notes": ["The onsets share the error of HSE06's gap. In our tests on 150 semiconductors to which it gave 1 to 4 eV, HSE06 missed the measured gap by 0.3 eV on average, and was up to about 1 eV too narrow in ionic ones.", "Coordinates of k are in the reciprocal axes of the conventional cell.", "The remaining notes are on the crystal's structure and ground state.", "The gap of a halide in r²SCAN+rVV10 is typically 25 to 35% too narrow, by our tests."], "caution": "Some of these results are doubtful; see the notes after them.", "structure": {"cell": {"a": 8.065, "b": 10.125, "c": 14.414, "alpha": 79.14, "beta": 80.71, "gamma": 85.02}, "sites": [["La", "2i", 0.0498, 0.4663, 0.3259], ["La", "2i", 0.1593, 0.0335, 0.8029], ["La", "2i", 0.1798, 0.6444, 0.8613], ["La", "2i", 0.2228, 0.1359, 0.2365], ["La", "2i", 0.2391, 0.8403, 0.5794], ["C", "2i", 0.0424, 0.7235, 0.717], ["C", "2i", 0.0938, 0.8461, 0.742], ["I", "2i", 0.0936, 0.1519, 0.0243], ["I", "2i", 0.1166, 0.1611, 0.5035], ["I", "2i", 0.1971, 0.8131, 0.2256], ["I", "2i", 0.2038, 0.4923, 0.0884], ["I", "2i", 0.2543, 0.557, 0.4969], ["I", "2i", 0.2574, 0.3599, 0.7723], ["I", "2i", 0.4258, 0.8502, 0.9271], ["I", "2i", 0.4607, 0.3452, 0.3016], ["I", "2i", 0.4955, 0.0562, 0.6345]], "relaxed_in": "r²SCAN+rVV10", "starting_structure": "a calculated one from the Materials Project"}, "values": {"refractive_index_at_long_wavelengths": 2.4, "electronic_permittivity": 5.75, "refractive_index_at_589_nm": 2.8, "refractive_index_at_589_nm_by_polarisation": {"at 29° from a": 2.55, "at 37° from c": 2.71, "at 27° from b": 3.11}, "birefringence_at_long_wavelengths": 0.192, "birefringence_at_589_nm": 0.553, "abbe_number": null, "onset_of_direct_absorption_at_1_per_μm_eV": 2.09, "onset_above_band_gap_eV": 0.09, "onset_of_direct_absorption_at_10_per_μm_eV": 2.4, "direct_absorption_at_589_nm_per_μm": 1.2, "efficiency_of_an_ideal_solar_cell_0.5_μm_thick_by_direct_absorption_percent": 19.9}, "ground_state": {"method": "r²SCAN+rVV10", "program": "dft", "energy_above_hull_meV_per_atom": 0, "magnetic_order": "none"}, "notes_on_the_results": {"notes": ["Every transition is moved up by 0.45 eV, which makes the least direct gap 2.00 eV, as in HSE06. That is also its band gap.", "The transition across r²SCAN+rVV10's least direct gap, at the zone-boundary point k = (0.5, 0.5, 0), is weak: its Kane energy 2|p|²/m is 0.08 eV, as a mean over polarisations. The first transition at that point whose mean Kane energy is 1 eV or more lies 2.35 eV higher.", "Some polarisation reaches 1 per μm at 2.04 eV, and at 2.39 eV all of them do, a spread of 0.35 eV. The first polarisation lies at 47° from c and the last at 24° from a, 77° apart.", "Up to 9 eV, the mean ε₂, smoothed by 0.1 eV, has peaks of 3.8 at 2.6 eV and 7.1 at 6.4 eV.", "Light of 589 nm lies above the direct gap, so the index there is the real part of a complex one, which we haven't tested and which can change fast with the wavelength. The mean index rises by 0.0921 from 656 to 486 nm, for an Abbe number of 19.6, which doesn't count, since the crystal absorbs at or near those wavelengths.", "Sunlight (AM1.5G) offers 14.7 mA/cm² above the band gap of 2.00 eV, of which a film 500 nm thick on a mirror, with no reflection at its front, absorbs 12.8. With only the radiative loss of a perfect absorber with that gap, a film's efficiency would be 19.9%.", "Local fields, which are strong in a molecule or a molecular ion, would lower the index most along its bonds, and can halve the birefringence. If p, d or f levels of I form a band edge, spin–orbit coupling mixes them, which can brighten a weak or forbidden transition, though not one that parity forbids, and can shrink the spread between polarisations. r²SCAN+rVV10 misplaces the f levels of La, so the transitions from or to them are unreliable."]}, "run_times": {"this_property": ["HSE06 single point with band energies (32 atoms, 4 k-points, bands at 6 k-points): 2.1 min on 32 vCPUs (Intel Xeon).", "r²SCAN+rVV10 single point with independent-particle optics (32 atoms, 18 k-points, 529 bands, k·p interpolation between the k-points): 3.4 min on 16 vCPUs (AMD EPYC).", "r²SCAN+rVV10 single point with independent-particle optics (32 atoms, 18 k-points, 1 k-point for the optics, 185 empty bands): 91 s on 16 vCPUs (AMD EPYC).", "Together these used 2.5 vCPU-hours."]}}